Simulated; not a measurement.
{"formula": "CuAg2", "space_group": "I4/mmm", "property": "Bader charges", "method": {"name": "r²SCAN, with Bader's analysis of the density", "program": "our DFT code", "known_error": "In our tests on over 100 crystals, our DFT code's and VASP's mean charges of an element differed by 0.01 e in the median, and by about 0.3 e at most, in perchlorates, where our DFT code's match a calculation with all the electrons."}, "notes": ["Sites are numbered by element in the order of the structure's list, and are given only where an element's atoms differ by 0.05 e or more.", "A Bader charge is not an oxidation state: in a salt it's usually smaller, and in an alloy it also counts how the atoms share the space.", "Our own script averages the atoms' charges, and gives any maximum of the density on a bond between two like atoms of a non-metal or metalloid to those atoms.", "Electrons between the atoms, as in an electride, count as an atom's unless the density has a maximum there.", "The remaining notes are on the crystal's structure and ground state.", "Another structure of this formula, one from OQMD in space group I4/mmm too but with its atoms arranged differently, lies 21 meV per atom below the crystal."], "values": {"mean_charges_e": {"Cu": 0.07, "Ag": -0.04}, "charges_of_unlike_sites_e": {"Cu1": 0.12, "Cu2": 0.05, "Ag1": 0.0, "Ag2": -0.05, "Ag3": -0.06}, "mean_basin_volumes_Å3": {"Cu": 12.3, "Ag": 16.9}}, "structure": {"cell": {"a": 2.865, "c": 33.63}, "sites": [["Cu", "2a", 0, 0, 0], ["Cu", "4e", 0, 0, 0.2293], ["Ag", "4e", 0, 0, 0.1145], ["Ag", "4e", 0, 0, 0.3233], ["Ag", "4e", 0, 0, 0.4476]], "relaxed_in": "r²SCAN", "starting_structure": "a calculated one from the Open Quantum Materials Database"}, "ground_state": {"method": "r²SCAN", "program": "our DFT code", "energy_above_hull_meV_per_atom": 62, "magnetic_order": "none"}, "run_times": {"this_property": ["Our DFT code, r²SCAN single point with Bader charges (9 atoms, 576 k-points): 52 s on 4 vCPUs (Intel Xeon)."]}}